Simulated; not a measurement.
{"title": "The residual resistivity of Ru2Al3 (Os2Al3 type) with O between the sites, 6.0 for each 100 of all its sites", "composition, at.%": {"Al": 56.6, "Ru": 37.7, "O": 5.7}, "the perfect crystal": "Ru2Al3 (Os2Al3 type), I4/mmm (139)", "series": ["The residual resistivity of Ru2Al3 (Os2Al3 type) with O between the sites", "The residual resistivity of Ru2Al3 (Os2Al3 type) with defects, about 6 for each 100 of all the crystal's sites", "The residual resistivity of conductors with O between the sites, about 6 for each 100 of all the crystal's sites"], "method": "The Kubo–Greenwood formula, summed by our own script on the levels and velocities of plane-wave PAW DFT in VASP 6.6.1, in r²SCAN, PBEsol and LDA, all on structures that PBEsol relaxed at 520 eV on 2×2×2 k-points. Each method has one self-consistent run on each cell, on 8 other inequivalent k-points, at 400 eV, with a Gaussian smearing of 0.1 eV and the PBE PAW datasets O, Al and Ru. The runs have no spin, and no moments were tried. A periodic cell conducts perfectly by itself, so each one's conductivity, as a mean over directions, was summed with an added scattering rate η of 0.1 to 0.5 eV (a Lorentzian's half width), and fitted to 1/(ρ + aη) + cη. The result is the cells' mean ρ, and the extrapolation is our own. The atoms are at rest, so it leaves out phonons, as well as grain boundaries, surfaces, spin–orbit coupling and localisation beyond the cell.", "structures found by": "Three supercells of different shapes each had 120 Al and 80 Ru sites. In each, 12 O atoms were put at random, but at least 2.45 Å apart, on images of one place. That place is the lowest that the learned potential PET-MAD found for a lone one, by relaxing it from 8 holes and points between neighbours. Each cell was shaken and relaxed on PET-MAD, and PBEsol then relaxed its atoms and its cell. The disorder is frozen in, and wasn't annealed. We didn't calculate whether the crystal would hold so much, or would hold it in this form, so a real film may instead have other defects, clusters or a second phase.", "our tests": "We compared about 680 of our results with about 3 defects for each 100 sites, in PBEsol, with the dilute limit by another method and program, which they needn't match exactly. In hosts with ample carriers, about 530 defects with no spin gave a median of 0.99 times that limit, with four fifths between 0.78 and 1.22 times, and all between 0.3 and 2.5. Another 70 weak scatterers, whose limit is under 5 µΩ·cm, gave 0.8 to 2.3 times, and 34 that were run with spin 0.2 to 1.9. In semimetals and other hosts with few carriers, 46 gave 0.1 to 3.3 times. That leaves out the cases that we call unresolved and ten whose guests lay in another place, and no larger amount was compared. The functionals share these errors, so their spread is no bound on them.", "lab check": "This method narrowly passed its lab check on crystals. r²SCAN (or PBEsol, for three with moments) was off by a factor of 1.32 on average, where our limit for passing is 1.35, against the measured residual resistivities of 21 crystals with 2 to 26% of vacancies or solutes. It gave 0.6 to 1.3 times the measured value, but 3.5 times for one nitride whose perfect crystal is unstable. It put in the right order all ten pairs that differ only in amount, and whose measured values differ by over 20%. None had interstitials or exchanged atoms, and none was of NiAl, TiN, Ru, Mo, Rh or Ir.", "doubts": ["Some of these results are doubtful; see the notes after them."], "results": {"r²SCAN": {"the residual resistivity, in µΩ·cm": 77.5, "the same from each cell alone, µΩ·cm": [71.1, 64.4, 96.9], "the same from η of 0.2 to 0.6 eV, µΩ·cm": 90.6, "the same for the perfect crystal, which should give zero, µΩ·cm": 1.3, "states at the Fermi level, per eV and atom": 0.26, "the perfect crystal's states there": 0.24}, "PBEsol": {"the residual resistivity, in µΩ·cm": 85.0, "the same from each cell alone, µΩ·cm": [78.2, 65.8, 111], "the same from η of 0.2 to 0.6 eV, µΩ·cm": 98.3, "the same for the perfect crystal, which should give zero, µΩ·cm": 1.5, "states at the Fermi level, per eV and atom": 0.29, "the perfect crystal's states there": 0.26}, "LDA": {"the residual resistivity, in µΩ·cm": 85.2, "the same from each cell alone, µΩ·cm": [78.6, 65.2, 112], "the same from η of 0.2 to 0.6 eV, µΩ·cm": 98.6, "the same for the perfect crystal, which should give zero, µΩ·cm": 1.5, "states at the Fermi level, per eV and atom": 0.29, "the perfect crystal's states there": 0.26}}, "the methods' range, as % of their mean": 9, "the resistivity over the number of defects for each 100 of all the sites, µΩ·cm": {"r²SCAN": 13, "PBEsol": 14, "LDA": 14}, "each element's rough share of the states at the Fermi level within the atoms' spheres, in r²SCAN, %": {"Al": 6, "Ru": 92, "O": 2}, "the relaxed cells, in PBEsol": {"density, g/cm³": 6.78, "the perfect crystal's density, g/cm³": 6.97, "swelling over the perfect crystal with as many sites, % by volume (unsure by 0.5 points or more)": 4.6, "a guest's mean number of host atoms within 1.25 times its distance from the second nearest": {"Al": 3.1, "Ru": 0.9}, "the largest principal strain of any cell against the perfect crystal, at equal volumes, % (unsure by up to 2 points)": 4.4, "rms move of the atoms from their sites, Å": 0.19, "shortest and typical distance from an atom of the first element to the nearest of the second, Å": {"O–O": [2.47, 2.8], "O–Ru": [2.02, 2.13], "O–Al": [1.73, 1.78], "Ru–Ru": [2.34, 2.99], "Ru–Al": [2.38, 2.47], "Al–Al": [2.52, 2.77]}}, "the first cell": {"vectors, Å": [[12.233, -6.129, 0.009], [-6.117, -12.26, 0.001], [-0.008, 0.005, -15.048]], "atoms, Å": [["O", 5.74, -15.38, -10.78], ["O", 6.05, -5.75, -4.28], ["O", 7.67, -13.33, -3.23], ["O", 8.64, -12.25, -10.78], ["O", 7.75, -8.24, -11.77], ["O", 6.11, -17.82, -10.78], ["O", 4.59, -4.13, -11.78], ["O", -1.47, -14.04, -3.23], ["O", 4.48, -10.04, -3.3], ["O", 2.19, -7.72, -3.29], ["O", 6.2, -12.93, -10.8], ["O", -0.9, -6.09, -10.82], ["Al", 4.54, -16.88, -7.35], ["Al", 4.62, -16.82, -10.24], ["Al", 4.54, -16.88, -4.55], ["Al", -1.52, -13.76, -7.59], ["Al", -1.56, -13.78, -10.37], ["Al", -1.48, -13.81, -4.98], ["Al", 1.57, -13.77, -7.55], ["Al", 1.57, -13.83, -10.4], ["Al", 1.47, -13.78, -4.68], ["Al", 3.01, -15.32, -0.07], ["Al", 2.99, -15.3, -2.93], ["Al", 3.11, -15.33, -12.26], ["Al", 4.51, -13.81, -7.4], ["Al", 4.66, -13.88, -10.27], ["Al", 4.56, -13.73, -4.57], ["Al", 6.02, -15.43, -0.16], ["Al", 6.07, -15.35, -2.94], ["Al", 6.1, -15.33, -12.54], ["Al", 7.69, -13.83, -7.41], ["Al", 7.71, -13.77, -10.16], ["Al", 7.67, -13.84, -4.89], ["Al", -4.56, -10.75, -7.37], ["Al", -4.63, -10.71, -10.23], ["Al", -4.56, -10.72, -4.57], ["Al", -3.1, -12.23, -15.04], ["Al", -3.0, -12.31, -2.85], ["Al", -3.14, -12.25, -12.18], ["Al", -1.51, -10.75, -7.54], ["Al", -1.58, -10.73, -10.4], ["Al", -1.47, -10.82, -4.65], ["Al", 0.03, -12.22, -14.93], ["Al", 0.02, -12.3, -2.79], ["Al", -0.03, -12.3, -12.1], ["Al", 1.53, -10.75, -7.62], ["Al", 1.51, -10.76, -10.46], ["Al", 1.57, -10.7, -4.7], ["Al", 2.99, -12.24, -14.98], ["Al", 3.0, -12.24, -2.81], ["Al", 3.11, -12.33, -12.13], ["Al", 4.53, -10.72, -7.6], ["Al", 4.61, -10.75, -10.43], ["Al", 4.56, -10.68, -4.95], ["Al", 6.05, -12.26, -0.07], ["Al", 6.14, -12.26, -2.85], ["Al", 6.14, -12.33, -12.48], ["Al", 7.67, -10.7, -7.37], ["Al", 7.73, -10.75, -10.13], ["Al", 7.56, -10.68, -4.61], ["Al", -2.96, -9.32, -0.07], ["Al", -2.99, -9.26, -2.9], ["Al", -3.14, -9.16, -12.24], ["Al", -1.47, -7.71, -7.4], ["Al", -1.57, -7.7, -10.22], ["Al", -1.47, -7.69, -4.58], ["Al", -0.01, -9.27, -14.98], ["Al", 0.02, -9.26, -2.82], ["Al", -0.08, -9.17, -12.14], ["Al", 1.51, -7.68, -7.62], ["Al", 1.48, -7.67, -10.42], ["Al", 1.59, -7.69, -4.96], ["Al", 3.01, -9.22, -14.85], ["Al", 3.07, -9.14, -2.55], ["Al", 3.04, -9.2, -12.06], ["Al", 4.57, -7.66, -7.7], ["Al", 4.65, -7.65, -10.49], ["Al", 4.57, -7.63, -4.96], ["Al", 6.08, -9.2, -14.99], ["Al", 6.01, -9.09, -2.79], ["Al", 6.21, -9.28, -12.16], ["Al", 7.72, -7.69, -7.46], ["Al", 7.72, -7.69, -10.09], ["Al", 7.58, -7.67, -4.64], ["Al", 9.21, -9.18, -0.13], ["Al", 9.15, -9.19, -2.95], ["Al", 9.19, -9.27, -12.33], ["Al", 10.72, -7.68, -7.35], ["Al", 10.67, -7.69, -10.25], ["Al", 10.71, -7.66, -4.56], ["Al", -2.98, -6.07, -0.17], ["Al", 9.17, -12.24, -2.93], ["Al", 9.16, -12.25, -12.51], ["Al", -1.46, -4.55, -7.35], ["Al", -1.56, -4.5, -10.19], ["Al", -1.49, -4.6, -4.56], ["Al", -0.03, -6.09, -0.06], ["Al", 0.03, -6.14, -2.88], ["Al", -0.11, -6.12, -12.44], ["Al", 1.52, -4.57, -7.49], ["Al", 1.54, -4.53, -10.36], ["Al", 1.6, -4.66, -4.61], ["Al", 2.93, -6.12, -14.95], ["Al", 3.14, -6.17, -2.75], ["Al", 2.98, -6.14, -12.12], ["Al", 4.56, -4.55, -7.53], ["Al", 4.58, -4.57, -10.1], ["Al", 4.61, -4.61, -4.73], ["Al", 6.2, -6.08, -15.0], ["Al", 6.01, -6.16, -2.56], ["Al", 6.15, -6.12, -12.18], ["Al", 7.72, -4.59, -7.54], ["Al", 7.7, -4.6, -10.42], ["Al", 7.55, -4.6, -4.66], ["Al", 9.18, -6.14, -0.11], ["Al", 9.09, -6.15, -2.93], ["Al", 9.26, -6.11, -12.27], ["Al", 0.02, -3.05, -0.08], ["Al", 0.06, -3.07, -2.93], ["Al", -0.05, -3.01, -12.21], ["Al", 1.54, -1.54, -7.41], ["Al", 1.53, -1.52, -10.31], ["Al", 1.6, -1.53, -4.6], ["Al", 2.94, -3.08, -15.03], ["Al", 3.15, -3.06, -2.86], ["Al", 3.08, -3.02, -12.19], ["Al", 0.08, -15.33, -14.97], ["Al", 6.06, -3.04, -2.76], ["Al", -0.02, -15.3, -12.16], ["Al", 0.0, -0.02, -0.16], ["Al", 0.01, -0.02, -2.95], ["Al", 6.08, -18.33, -12.49], ["Ru", 4.52, -16.86, -13.73], ["Ru", 4.53, -16.88, -1.7], ["Ru", -1.55, -13.75, -13.46], ["Ru", -1.52, -13.79, -1.15], ["Ru", 1.53, -13.8, -13.45], ["Ru", 1.5, -13.78, -1.51], ["Ru", 3.03, -15.31, -5.87], ["Ru", 3.07, -15.34, -8.99], ["Ru", 4.53, -13.82, -13.7], ["Ru", 4.58, -13.77, -1.67], ["Ru", 6.07, -15.34, -5.83], ["Ru", 6.13, -15.35, -8.65], ["Ru", 7.66, -13.82, -13.75], ["Ru", 7.66, -13.9, -1.3], ["Ru", -4.58, -10.72, -13.68], ["Ru", -4.58, -10.73, -1.69], ["Ru", -3.05, -12.25, -5.97], ["Ru", -3.09, -12.24, -9.06], ["Ru", -1.57, -10.72, -13.42], ["Ru", -1.5, -10.8, -1.56], ["Ru", 0.05, -12.25, -6.05], ["Ru", 0.01, -12.26, -9.13], ["Ru", 1.5, -10.74, -13.36], ["Ru", 1.53, -10.72, -1.49], ["Ru", 3.02, -12.25, -5.99], ["Ru", 3.1, -12.29, -9.14], ["Ru", 4.57, -10.74, -13.4], ["Ru", 4.55, -10.73, -1.27], ["Ru", 6.11, -12.24, -5.97], ["Ru", 6.11, -12.25, -8.75], ["Ru", 7.64, -10.74, -13.72], ["Ru", 7.6, -10.68, -1.6], ["Ru", -2.99, -9.25, -5.91], ["Ru", -3.08, -9.19, -9.02], ["Ru", -1.59, -7.7, -13.67], ["Ru", -1.53, -7.7, -1.66], ["Ru", 0.02, -9.25, -5.97], ["Ru", -0.02, -9.21, -9.1], ["Ru", 1.48, -7.68, -13.39], ["Ru", 1.48, -7.68, -1.26], ["Ru", 3.05, -9.19, -6.25], ["Ru", 3.05, -9.2, -9.23], ["Ru", 4.6, -7.66, -13.3], ["Ru", 4.56, -7.64, -1.2], ["Ru", 6.13, -9.14, -6.06], ["Ru", 6.11, -9.26, -9.07], ["Ru", 7.67, -7.65, -13.76], ["Ru", 7.64, -7.67, -1.59], ["Ru", 9.18, -9.19, -5.83], ["Ru", 9.22, -9.23, -8.84], ["Ru", 10.68, -7.67, -13.58], ["Ru", 10.71, -7.67, -1.65], ["Ru", -3.01, -6.1, -5.88], ["Ru", -3.0, -6.13, -8.67], ["Ru", -1.54, -4.54, -13.7], ["Ru", -1.52, -4.58, -1.68], ["Ru", 0.02, -6.13, -5.91], ["Ru", 0.01, -6.1, -8.86], ["Ru", 1.51, -4.56, -13.43], ["Ru", 1.53, -4.63, -1.59], ["Ru", 3.1, -6.1, -6.13], ["Ru", 3.02, -6.14, -9.17], ["Ru", 4.56, -4.66, -13.75], ["Ru", 4.55, -4.56, -1.45], ["Ru", 6.13, -6.15, -6.34], ["Ru", 6.16, -6.12, -9.13], ["Ru", 7.64, -4.6, -13.42], ["Ru", 7.65, -4.56, -1.53], ["Ru", 9.13, -6.13, -5.87], ["Ru", 9.24, -6.13, -9.01], ["Ru", 0.04, -3.08, -5.85], ["Ru", 0.01, -3.04, -9.03], ["Ru", 1.51, -1.52, -13.54], ["Ru", 1.57, -1.55, -1.61], ["Ru", 3.05, -3.1, -5.98], ["Ru", 3.03, -3.02, -8.99], ["Ru", 6.16, -3.09, -6.11], ["Ru", 0.05, -15.29, -9.06], ["Ru", 0.01, -0.01, -5.82], ["Ru", -0.01, -0.04, -8.73]]}, "notes_on_the_results": {"doubts": ["In PBEsol and LDA the cells differ so much that the value is over 15% unsure.", "A cell changed its shape by 4%, which a film's surroundings might not allow."]}, "run_times": ["relaxations with the learned potential PET-MAD, and not DFT, 5 runs (56 to 212 atoms): 22 to 103 s each on 4 vCPUs (Intel Xeon).", "PBEsol relaxation, in VASP, 8 runs (200 to 212 atoms): 628 to 5,972 s each on 32 vCPUs (AMD EPYC, Intel Xeon).", "r²SCAN single point with optical matrix elements, in VASP, 6 runs (200 to 212 atoms): 723 to 2,628 s each on 32 vCPUs (AMD EPYC, Intel Xeon).", "PBEsol single point with optical matrix elements, in VASP, 6 runs (200 to 212 atoms): 829 to 2,211 s each on 32 vCPUs (AMD EPYC).", "LDA single point with optical matrix elements, in VASP, 6 runs (200 to 212 atoms): 675 to 1,768 s each on 32 vCPUs (AMD EPYC, Intel Xeon)."]}